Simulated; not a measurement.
{"formula": "Y2Sc2O", "space_group": "P4/mmm", "property": "optical response and colour of a metal", "method": {"name": "r²SCAN", "program": "dft", "known_error": "In our tests on 21 metals, its reflectance near 633 nm missed the measured one by 4 percentage points in the median, but by 19 to 28 in copper, TiN and AuAl₂, and in an earlier test by 38 in VN."}, "notes": ["The spectrum is that of independent particles, without local fields or spin–orbit coupling. The free electrons' damping isn't calculated, but taken as 0.1 eV. The transitions between bands are smeared by 0.1 eV, and their lifetimes, which would smooth peaks and dips, are left out.", "A reflectance is a flat surface's at normal incidence, and the colour is that of its mirror reflection in daylight. They and ε are means over polarisations. The film is free-standing and has that mean ε, and the sunlight is AM1.5G. The sphere is far smaller than the wavelength, and a value for a range is a mean over photon energy. The dip is the lowest clear local minimum from 390 to 750 nm, and its place is only rough.", "The lowest plasmon is taken as the first energy at which ε₁ rises through zero with an ε₂ under 2, or under 5 if that zero is sharp. The strongest peak of energy loss can lie far higher. Over 8 eV ε₁ often grazes zero, so the plasmon can be many eV wide, and another zero could have counted. Its energy hasn't been tested against measurement."], "structure": {"cell": {"a": 5.084, "c": 4.229}, "sites": [["Y", "2e", 0, 0.5, 0.5], ["Sc", "1a", 0, 0, 0], ["Sc", "1c", 0.5, 0.5, 0], ["O", "1b", 0, 0, 0.5]], "relaxed_in": "r²SCAN", "starting_structure": "a calculated one from the Alexandria database"}, "values": {"unscreened_plasma_energy_of_free_electrons_eV": 3.35, "least_unscreened_plasma_energy_over_polarisations_eV": 3.16, "polarisation_of_plasmon_and_onset": "along c", "lowest_plasmon_eV": 8.35, "interband_onset_eV": null, "reflectance_percent": {"450 nm": 47, "550 nm": 49, "633 nm": 45, "650 nm": 47}, "permittivity_at_633_nm": {"ε1": -0.88, "ε2": 11}, "dip_in_reflectance": {"wavelength_nm": 610, "reflectance_percent": 44}, "interband_ε2": {"0.5 eV": 48, "0.75 eV": 30, "1 eV": 31, "1.25 eV": 23, "1.5 eV": 15, "2 eV": 11, "3 eV": 7.7, "5 eV": 4.6}, "plasmonic_quality_−ε1/ε2_at_633_nm": 0.08, "colour_CIELAB": {"L*": 74, "a*": -3, "b*": 1, "C*": 3}, "sunlight_absorbed_by_an_opaque_piece_percent": 46, "daylight_through_a_10_nm_film_percent": 35, "width_of_hyperbolic_range_eV": 0.0, "absorption_of_a_small_sphere_in_water_um2_per_um3": {"400 to 700 nm": 25, "700 to 1350 nm": 7.9}, "mean_interband_ε2_from_800_to_2500_nm": 27}, "ground_state": {"method": "r²SCAN", "program": "dft", "energy_above_hull_meV_per_atom": 82, "magnetic_order": "none"}, "notes_on_the_results": {"notes": ["The free electrons' plasma energy is 3.35 eV (3.2 across c and 3.7 along c). The plasmon is given for light polarised along c, where the crystal conducts best. That polarisation's ε₁ first rises through zero at 2.05 eV, but with an ε₂ of 9.8 that is too damped to count as a plasmon. The lowest zero that is sharp, or has little loss, is the plasmon at 8.35 eV.", "For light polarised along c, the ε₂ of the transitions between bands is already over 1 at 0.3 eV, the lowest energy that is looked at, so no onset is given. A clear window, in which it stays under 1 just above the plasmon, is looked for only where the plasmon lies under 5 eV.", "At 633 nm, depending on the polarisation, it reflects 46% across c and 44% along c, a contrast of 2 points.", "Between 0.5 and 5 eV, a small sphere of it in water absorbs with its most prominent peak at 3.27 eV, where its cross-section for each volume is 51 μm² per μm³ and ε is −1.4 + 5.2i for the polarisation that absorbs most. By 5 eV that cross-section has risen further, to 76. The sphere's plasmon needs ε₁ near −3.5 and a small ε₂.", "From 3.40 eV to 3.75 eV, ε₁ is negative for one polarisation and positive for another, and that is the widest of several such stretches. But to count as hyperbolic it has to be larger in size than ε₂ in both, and no such range is 0.05 eV wide. Within that stretch it comes nearest at 3.64 eV, where ε is 0.70 + 7.0i across c and −0.82 + 8.3i along c."]}, "run_times": {"this_property": ["r²SCAN single point with independent-particle optics (5 atoms, 504 k-points, 52 empty bands): 7.3 min on 4 vCPUs (AMD EPYC)."]}}